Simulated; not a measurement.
{"material": "amorphous Al₃₅Hf₃₅Zr₃₀ oxide", "nominal_atomic_percent": {"Al": 12.39, "Hf": 12.39, "O": 64.6, "Zr": 10.62}, "how_its_cells_were_made": "The learned potential PET-MAD-S 1.6 cooled 6 melts of about 97 atoms (starting temperature 4100 to 4500 K) at 90 to 99 K/ps, with its pressure corrected to DFT's, to 45% of their starting temperature, and then to 300 K in a few ps. VASP, in r²SCAN+rVV10 without spin, then relaxed each glass's atoms and volume at 0 K. Springs kept the hot anions from pairing. So fast a quench leaves more disorder than a real glass has, and the composition may really crystallise or unmix.", "cell": "Number 4 of 6. One cell's values scatter about the glass's.", "atoms_in_the_cell": {"Al": 12, "Hf": 12, "O": 62, "Zr": 10}, "structure": {"method": "A learned potential's quench, last relaxed in r²SCAN+rVV10 by our DFT code.", "cubic_cell_side_angstrom": 10.264, "positions_angstrom": {"Al": [[1.3, 6.51, 0.37], [9.57, 4.84, 0.16], [7.05, 6.45, 2.8], [9.51, 4.06, 2.61], [7.12, 4.52, 4.55], [6.46, 4.49, 0.62], [3.57, 3.28, 5.33], [6.43, 1.99, 6.47], [4.44, 4.76, 2.9], [4.35, 0.78, 10.07], [8.82, 0.91, 2.5], [5.0, 3.84, 8.12]], "Hf": [[2.53, 1.8, 2.66], [8.21, 7.39, 9.68], [7.18, 9.31, 4.48], [9.74, 7.77, 2.4], [0.36, 1.81, 10.25], [1.63, 9.21, 0.18], [9.49, 7.15, 5.93], [1.4, 4.46, 7.66], [3.11, 3.72, 0.02], [7.41, 1.56, 9.62], [3.57, 8.2, 2.72], [10.18, 2.82, 5.24]], "O": [[4.32, 2.38, 9.34], [8.29, 5.56, 5.58], [8.74, 6.6, 7.83], [4.8, 2.83, 6.58], [7.92, 5.16, 9.91], [3.3, 4.71, 8.34], [8.7, 9.06, 5.83], [0.64, 8.76, 6.78], [5.7, 3.64, 3.79], [5.95, 0.17, 9.76], [6.24, 8.36, 6.1], [4.25, 3.36, 1.74], [6.25, 7.52, 9.44], [0.53, 7.45, 4.22], [8.84, 0.86, 0.76], [7.92, 7.31, 1.45], [2.19, 7.54, 9.3], [10.09, 7.96, 0.25], [9.68, 9.73, 3.12], [8.12, 7.59, 3.81], [1.52, 2.92, 9.03], [2.85, 5.64, 0.64], [4.35, 7.62, 7.89], [7.19, 0.71, 7.49], [3.36, 8.07, 5.62], [6.04, 6.04, 4.33], [0.6, 10.23, 9.06], [5.18, 4.79, 9.74], [5.74, 5.64, 1.81], [7.55, 3.21, 5.74], [0.52, 5.42, 9.36], [3.96, 1.73, 4.2], [2.61, 9.76, 3.59], [6.12, 0.79, 5.12], [9.48, 3.33, 0.92], [4.22, 0.85, 1.61], [2.93, 3.92, 3.72], [5.92, 5.28, 7.17], [0.29, 4.47, 4.0], [4.5, 10.1, 7.2], [9.88, 0.98, 5.91], [3.57, 5.16, 5.72], [0.98, 6.04, 6.37], [1.62, 7.84, 1.79], [7.17, 0.45, 2.86], [6.75, 3.11, 8.31], [1.4, 0.56, 1.32], [9.19, 1.79, 8.7], [6.71, 2.75, 0.98], [2.35, 0.21, 6.11], [4.11, 8.2, 0.87], [3.49, 6.32, 3.32], [8.14, 9.13, 8.75], [5.24, 8.88, 3.71], [1.69, 3.0, 1.28], [7.98, 4.88, 2.96], [10.22, 5.71, 1.61], [1.14, 1.57, 4.05], [1.84, 3.3, 6.01], [9.78, 3.8, 7.07], [9.09, 2.44, 3.38], [3.15, 10.0, 9.35]], "Zr": [[6.08, 9.13, 8.05], [2.68, 8.93, 7.51], [0.87, 9.86, 4.85], [1.9, 5.62, 4.55], [4.28, 6.73, 9.74], [7.94, 4.67, 7.42], [4.19, 10.13, 5.18], [9.4, 10.26, 7.6], [5.67, 1.9, 2.72], [4.94, 6.65, 5.96]]}}, "density": {"method": "The volume that VASP's r²SCAN+rVV10 gave after the learned potential's quench.", "known_error": "It was 4% from the measured density (root mean square) in 45 oxide glasses and dense films.", "g_per_cm3": 6.71}, "thermal_conductivity": {"method": "Calculated by the harmonic theory of Allen and Feldman, in r²SCAN+rVV10 without spin, by our plane-wave PAW DFT code. That relaxed the cell's atoms again at its volume, to 0.003 eV/Å, and found its force constants by perturbation theory, at 500 eV and Γ. They were interpolated to 4×4×4 wavevectors, with the long-ranged forces of the Born charges. A mode's diffusivity sums its couplings to the others by the heat flux, and we gave that sum's delta function a Gaussian's standard deviation of 1.3 meV, which is four spacings of the lower half of the modes. The modes have Bose–Einstein statistics, and the structure is frozen at every temperature. Anharmonicity, the long free paths of sound waves, any electrons' heat and a film's interfaces are left out.", "known_error": "It usually reads low, and it failed its check on films. For about 55 bulk oxide glasses at room temperature, it gave a median 0.8 of the measured value, and 0.65 to 1.1 for eight in ten. About a quarter of those were measured as diffusivities, which we multiplied by our own heat capacities. For 19 oxide and nitride films the median was 0.8 too, but that range was 0.5 to 1.6, and it predicted the changes between one laboratory's films no better than assuming none. In–Zn and In–Ga–Zn oxides read 0.45 to 0.75, and no oxide of Hf or Zr could be checked. Other temperatures are nearly unchecked, and the cold values can be much lower still, as Si₃N₄'s was at 100 K.", "at_300_k_w_per_m_k": 0.994, "along_x_y_and_z_at_300_k_w_per_m_k": [1.09, 0.872, 1.02], "by_temperature_w_per_m_k": {"100 K": 0.419, "150 K": 0.623, "200 K": 0.785, "250 K": 0.906, "300 K": 0.994, "400 K": 1.11, "500 K": 1.17, "600 K": 1.21}}, "dielectric_response": {"method": "Perturbation theory in r²SCAN+rVV10 by our DFT code, on a shifted 2×2×2 mesh, with the ions' part from the harmonic modes at Γ. One soft mode can dominate that part in a cell.", "known_error": "These weren't themselves checked against measurements. In 356 oxide cells both constants were a median 2% above those of a method in VASP, whose static constant erred by about 25% against measured oxides. That one was 1.6 to 1.8 times too high for five of nine films with much La or Zr, and only 0.4 to 0.6 of the four highest measured constants, those of Nb₂O₅, SrTa₂O₆, LaLuO₃ and a bismuth borate.", "electronic_dielectric_constant": 4.18, "static_dielectric_constant": 19.1, "mean_born_charges_e": {"Al": 3.06, "Hf": 4.99, "O": -2.36, "Zr": 4.98}}, "run_times": ["r²SCAN+rVV10 relaxation, perturbation theory with a field and Allen–Feldman sums in our DFT code (96 atoms): 522 s on 16 vCPUs (AMD EPYC)."]}